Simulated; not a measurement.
{"formula": "Ba2La2NiW2O12", "space_group": "R-3m", "property": "magnetic ground state among collinear orders", "method": {"name": "r²SCAN+U (U = 2.4 eV on Ni and 3 eV on W)", "program": "dft", "known_error": "On oxides and halides with a U in our tests, it told rightly whether a magnet has a net moment or is an antiferromagnet in 158 of 184, missed measured ordered moments by 0.3 μB on average, and gave an order to 10 of 11 that really have none. Its competing phases and elements may have used one too. Put on one zero, their energies agreed within 0.13 meV per atom in nine of ten, but about one magnetic run in fifty ended in another state."}, "notes": ["The moments are spins alone, and a site's is that within a sphere whose radius is about 0.4 of its atom's shortest bond.", "A label such as O1 counts that element's sites, in the structure's order.", "The values with spin–orbit coupling rest on a further run, with no atom moved and the spins started along c. All the others leave it out.", "In our tests on oxides of divalent Mn or Ni, the gap in r²SCAN with a U was mostly too narrow, by up to 1.8 eV."], "caution": "Some of these results are doubtful; see the notes after them.", "structure": {"cell": {"a": 5.651, "c": 27.442}, "sites": [["Ba", "6c", 0, 0, 0.1329], ["La", "6c", 0, 0, 0.2939], ["Ni", "3a", 0, 0, 0], ["W", "6c", 0, 0, 0.4188], ["O", "18h", 0.1554, 0.8446, 0.6282], ["O", "18h", 0.1677, 0.8323, 0.2157]], "relaxed_in": "r²SCAN+U (U = 2.4 eV on Ni and 3 eV on W)", "starting_structure": "a calculated one from the Materials Project"}, "values": {"magnetic_order": "ferromagnetic", "kind_of_order_is_decided_in_this_method": false, "net_moment_μB_per_formula_unit": 2.0, "magnetisation_T": 0.092, "site_moments_μB": {"Ni": 1.7, "O1": 0.03}, "with_spin_orbit": {"sizes_of_spin_moments_μB": {"Ni": 1.7}, "net_spin_moment_μB_per_formula_unit": 2.0}, "without_it_on_the_same_k_points": {"sizes_of_spin_moments_μB": {"Ni": 1.7}, "net_spin_moment_μB_per_formula_unit": 2.0}, "list_of_orders": [{"order": "spins opposed in none of the Ni–Ni pairs at 5.65 Å and all at 9.71 Å", "energy_meV_per_magnetic_atom": 0.0}, {"order": "parallel spins", "energy_meV_per_magnetic_atom": 0}, {"order": "spins opposed in 2/3 of the Ni–Ni pairs at 5.65 Å and 2/3 at 9.71 Å", "energy_meV_per_magnetic_atom": 0.2}, {"order": "spins opposed in 2/3 of the Ni–Ni pairs at 5.65 Å and 1/3 at 9.71 Å", "energy_meV_per_magnetic_atom": 0.2}]}, "measured": ["Measured on Ba2La2Ni(WO6)2 (R-3): ordered moment 1.94 μB (for Ni, 1.7 K, neutron powder diffraction).", "Measured on Ba2La2Ni(WO6)2 (R-3): saturation moment per atom 0.09842 μB (powder, 2 K, SQUID saturation magnetization)."], "ground_state": {"method": "r²SCAN+U", "program": "dft", "energy_above_hull_meV_per_atom": 20}, "notes_on_the_results": {"notes": ["By their coarse meshes of k-points, the list's energies can be several meV off.", "The lowest orders that were compared lie within 1 meV per magnetic atom of each other, so in this method the crystal would order only below about 10 K, if at all, unless other pairs of spins couple more strongly.", "The magnetic order is undecided, since the lowest states are too close to rank with confidence. One of them has opposed spins and no net moment, and the values are for another.", "This is the lowest state found from five collinear starts. The list's distances and energies, per Ni, are from rougher runs with fewer k-points, on the structure relaxed from parallel spins. With the full k-points, and relaxed only where that promised a gain, the best other state lies within 0.1 meV per Ni of it. The list leaves out the state without moments, which lies at +2583."]}}